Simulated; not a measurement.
{"formula": "ScIn3", "space_group": "Pm-3m", "property": "vacancy", "of": {"defect": "In vacancy", "charge": 0}, "method": {"name": "r²SCAN supercell, relaxed in a fixed cell", "program": "dft", "known_error": "In 25 pure metals the vacancy's energy was 0.3 eV from the measured one on average and up to 1.1 eV off; no alloy or metallic compound was checked, and of magnetic compounds only two oxides, whose O vacancies were 0.3 and 0.9 eV too high."}, "notes": ["It is in a supercell of 48 atoms that repeats every 11.0 Å.", "In the compound the chemical potential of In is at most its element's, and wherever it is lower, the vacancy costs less by as much."], "caution": "Some of these results are doubtful; see the notes after them.", "values": {"formation_energy_with_its_atom_put_in_its_element_eV": 0.42, "the_same_with_no_atom_moved_eV": 0.69, "element_as": "tetragonal In (space group I4/mmm)", "change_of_net_moment_muB": 0.0}, "structure": {"cell": {"a": 4.491}, "sites": [["Sc", "1a", 0, 0, 0], ["In", "3c", 0, 0.5, 0.5]], "relaxed_in": "r²SCAN", "starting_structure": "a measured one from the Crystallography Open Database"}, "ground_state": {"method": "r²SCAN", "program": "dft", "energy_above_hull_meV_per_atom": 0, "magnetic_order": "none"}, "notes_on_the_results": {"notes": ["The energy with no atom moved is rough, since it adds the gain by relaxing as found on the relaxation's coarser k-points.", "Relaxing moves the nearest atoms: 4 Sc by 0.10 Å outwards; 8 In by 0.15 Å inwards on average.", "The final run's finer k-points raised the vacancy's energy by 0.09 eV, which is included. A learned potential (PET-OMat) gave DFT its first guess, and found no other low minimum by pushing the atoms around this vacancy."]}, "run_times": {"this_property": ["The learned potential PET-OMat, relaxations of a supercell with a vacancy (47 atoms, 1 defect position): 17 s on 16 vCPUs (Intel Xeon).", "r²SCAN relaxation in a fixed cell, 2 runs (20 k-points): 37 s (47 atoms, 3 steps) and 42 s (48 atoms, 4 steps) on 16 vCPUs (AMD EPYC).", "r²SCAN single point, 5 runs: from 16 s (4 atoms, 1,620 k-points) to 2.2 min (47 atoms, 135 k-points) on 16 vCPUs (AMD EPYC), summing to 4.8 min.", "r²SCAN single point (4 atoms, 240 k-points): 5 s on 4 vCPUs (AMD EPYC).", "Together these used 1.7 vCPU-hours.", "Its runs, timed or not, include those on the perfect crystal, but not any shared ones behind its element's energy."]}}